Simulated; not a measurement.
{"formula": "SrMg2AuZn", "space_group": "I4mm", "property": "orbital make-up of the electronic states", "method": {"name": "r²SCAN, with Löwdin's projections of the states", "program": "our DFT code", "known_error": "In our tests on 61 crystals, our DFT code and VASP agreed within 0.05 eV on a centre and 1 point on a share nine times in ten, but another choice of orbitals often changes a share by 10 to 60% of itself, and typically moves a centre by 0.1 eV, or by 0.3 for an early metal's d and 0.7 for a metal's p."}, "notes": ["Our DFT code projects the states on free atoms' orbitals, made orthogonal by Löwdin's method, and our own script averages over energy, so counts and shares are approximate.", "A shell's centre is the mean energy of the middle 80% of its filled states, over all its element's atoms, and its marks are the means around their 10% and 90% points. Its count includes its share of the bonds, so a formally empty shell has one too.", "In our tests against measurement (in arXiv:1505.05245 and arXiv:2007.11150), r²SCAN put the d states of Zn and Cd 1.6 to 3.2 eV too high.", "Energies are from the Fermi level, and states are counted down to −12 eV, or −17 for Zn 3d. A shell may have gaps between its marks, so its centre is a mean and needn't be a level. Weight in a distant band can pull a mark far out, and the centre too.", "Densities of states are of both spins, and are converged to about 5%, except beside narrow peaks and in dips. Those at the Fermi level are averaged over about 0.1 eV, so beside a steep edge they take in its tail.", "The empty d shell of Sr is projected on for the shares, and not for the counts.", "The d shell of Sr is wide enough to take in part of the neighbours' states, so its weight at the Fermi level can be too high.", "These states are calculated without spin–orbit coupling, which would split Au 5d."], "caution": "Some of these results are doubtful; see the notes after them.", "values": {"filled_shells": {"Au 5d": {"electrons_per_atom": 9.8, "centre_eV": -4.94, "lower_mark_eV": -5.3, "upper_mark_eV": -4.5}, "Zn 3d": {"electrons_per_atom": 10.0, "centre_eV": -7.42, "lower_mark_eV": -7.5, "upper_mark_eV": -7.3}}, "states_at_the_fermi_level_per_eV_per_atom": 0.56, "mean_states_per_eV_per_atom_in_ranges_from_the_fermi_level": {"−1.5 to 0 eV": 0.4, "−0.3 to 0 eV": 0.54, "0 to 0.3 eV": 0.54, "0 to 1.5 eV": 0.49}, "shares_at_the_fermi_level_percent": {"Sr 4d": 37, "Au 5d": 2, "the rest": 61}, "states_at_the_fermi_level_per_eV_per_atom_of_its_element": {"Sr 4d": 1.02, "Au 5d": 0.053, "Zn 3d": 0.006}}, "structure": {"cell": {"a": 4.428, "c": 12.131}, "sites": [["Sr", "2a", 0, 0, 0], ["Mg", "4b", 0, 0.5, 0.2462], ["Au", "2a", 0, 0, 0.6087], ["Zn", "2a", 0, 0, 0.3935]], "relaxed_in": "r²SCAN", "starting_structure": "a calculated one from the Open Quantum Materials Database"}, "ground_state": {"method": "r²SCAN", "program": "our DFT code", "energy_above_hull_meV_per_atom": 25, "magnetic_order": "none"}, "notes_on_the_results": {"notes": ["Within 1.5 eV of the Fermi level the density of states, per eV and atom and averaged over about 0.1 eV, is highest (0.58) at +0.65 eV. It stays above half of that from −2.38 to +1.43 eV, which reaches beyond those 1.5 eV. Within 1.5 eV of the Fermi level it is lowest (0.27) at the upper end of that range.", "The rest of the states lies in shells that aren't named, such as most elements' outer s, or in no orbital, as between the atoms. At the Fermi level it is so large that the named shells are a poor description. Most metals' empty p shells aren't projected on, so their neighbours' counts and shares take in part of that weight."]}, "run_times": {"this_property": ["Our DFT code, r²SCAN single point with density of states, 2 runs (5 atoms, 9×9×9 k-mesh, 16×16×16 k-mesh for the density of states): 16 s each on 16 vCPUs (AMD EPYC).", "Of these, the runs added for the analysis of the shells (methods run: r²SCAN) used 4.3 vCPU-minutes.", "Of these, the runs added for the analysis of the Fermi level (methods run: r²SCAN) used 4.3 vCPU-minutes.", "A calculation may also rest on runs that weren't added for it."]}}